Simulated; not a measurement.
{"formula": "AgCrTiS4", "space_group": "I2_12_12_1", "property": "altermagnetism and spin splitting", "method": {"name": "r²SCAN", "program": "dft", "known_error": "Its classing of a given order agreed with a second analysis for all 137 antiferromagnets in our tests, so it is as sure as the calculated order and structure."}, "notes": ["The remaining notes are on the crystal's structure and ground state.", "r²SCAN can choose the wrong magnetic order, or give one to a crystal that really has none."], "caution": "The crystal's structure or ground state is in some doubt; see the notes after the results.", "structure": {"cell": {"a": 7.219, "b": 7.323, "c": 10.188}, "sites": [["Ag", "4c", 0, 0.25, 0.1273], ["Cr", "4a", 0.4984, 0, 0.25], ["Ti", "4b", 0.25, 0.766, 0], ["S", "8d", 0.003, 0.4764, 0.5114], ["S", "8d", 0.2201, 0.2516, 0.7376]], "relaxed_in": "r²SCAN", "starting_structure": "a calculated one from the Materials Project"}, "values": {"is_altermagnet": false, "largest_spin_moment_within_a_sphere_μB": 2.77}, "ground_state": {"method": "r²SCAN", "program": "dft", "energy_above_hull_meV_per_atom": 4, "magnetic_order": "antiferromagnetic"}, "notes_on_the_results": {"notes": ["In the calculated order, spins are parallel out to 3.66 Å, and opposed in all of the Cr–Cr pairs at 6.23 Å and in all at 6.26 Å. The real crystal's pattern can be another.", "It isn't an altermagnet, since a translation takes one spin's atoms to the other's, which makes the two spins' bands the same at every k-point. None of the orders that were searched is one.", "The remaining notes are on the crystal's structure and ground state.", "The crystal's relaxation began in space group C2 with 14 atoms in the primitive cell, and ended within 0.03 Å of the higher symmetry of space group I2_12_12_1.", "Calculated moments can open a gap as narrow as this crystal's in one that is really a metal, as r²SCAN's do in TaSe₂, though a real gap may also be wider."]}}